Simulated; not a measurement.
{"material": "amorphous As₁₅Ge₁₂Se₆₃Te₁₀", "family": "selector and phase-change alloys", "design": {"base": "Se", "second": "As", "second_percent": 15, "third": "Ge", "third_percent": 12, "fourth": "Te", "fourth_percent": 10}, "nominal_atomic_percent": {"As": 15.0, "Ge": 12.0, "Se": 63.0, "Te": 10.0}, "method": "A learned potential (a NEP) cooled 6 melts of about 100 atoms (starting temperature 1200 K) at 0.7 K/ps, under 0.3 GPa, and another, PET-MAD, annealed them. r²SCAN+rVV10 then relaxed each glass's atoms and volume at 0 K. The melts were cooled under a load, which was chosen to bring six trial glasses near their measured densities. So fast a quench leaves more disorder than a real glass has, and the composition may really crystallise or unmix. VASP then calculated the cells in r²SCAN+rVV10 at one k-point, without spin. A cell counts as relaxed if no force is over 0.15 eV/Å. A learned potential proposes how the ions follow a strain or a field, and directions in which it slides are pinned. That can leave one cell's modulus a fifth too high. The moduli are Voigt's averages, an upper bound. Neighbours are counted within 0.4 Å of the sum of their covalent radii but not across four-membered rings, and their means are over the atoms. The mean bond length averages each kind of bond's median. The formation energy is from the elements' crystals and molecules, whose runs had their own cutoff and k-meshes, with no correction. The electrons' responses are plain r²SCAN's. The spectrum is of independent electrons on a finer mesh, with the empty bands raised by HSE06's shift. Tauc's line is fitted where α is 100,000 to 400,000 per cm. The index is at 1550 nm, from that spectrum alone. The index leaves out the defects' absorption, below the Tauc gap or under 0.25 eV in r²SCAN. A nearly gapless cell's index can be a fifth from the others'.", "check_against_measurements": {"summary": "Against measurements on chalcogenide films and glasses, this method's mean error, and its root-mean-square error in a change, were: density 3% low and 4% (32 cases, and 1 with no value); Young's modulus 14% low and 20% (32 cases); index 7% high and 11% (18 cases); dielectric constant κ 4% high and 24% (8 cases, and 2 with no value); Tauc gap 22% low and 29% (27 cases). Over amorphous materials of all sorts, they were 1% high and 2% for 50 bond lengths, and 1% high and 13% for 53 coordination numbers. Between like materials the Tauc gap did no better than predicting no change. There were too few cases to judge dielectric constant κ. No formation energy or thermal conductivity was compared.", "properties": {"density": {"bar": "met", "least_change_taken_as_resolved": "10%"}, "Young's modulus": {"bar": "missed, with an error in a change of 20%, against a bar of 13% and 44% for predicting no change", "least_change_taken_as_resolved": "22%"}, "refractive index": {"bar": "missed, with an error in a change of 11%, against a bar of 3.5% and 22% for predicting no change", "least_change_taken_as_resolved": "13%"}, "mean bond length": {"bar": "missed, with an error in a change of 2.7% among films, against a bar of 2% and 22% for predicting no change", "least_change_taken_as_resolved": "4%"}, "mean coordination number": {"bar": "missed, with an error in a change of 13% (15% among films), against a bar of 10% and 69% for predicting no change", "least_change_taken_as_resolved": "17%"}}, "failed": {"Tauc gap, between like materials": "an error in a change of 29%, against a bar of 9% and 24% for predicting no change"}}, "remarks": ["Tauc's line is fitted to the cells' mean r²SCAN spectrum of independent electrons, raised by that much, where α is 100,000 to 400,000 cm⁻¹."], "density_g_per_cm3": {"mean": 4.387, "standard_error": 0.033, "cells": 6}, "youngs_modulus_gpa": {"mean": 14.708, "standard_error": 0.908, "cells": 5}, "refractive_index": {"mean": 2.756, "standard_error": 0.029, "cells": 4}, "static_dielectric_constant": {"mean": 10.443, "standard_error": 0.544, "cells": 4}, "tauc_gap_ev": {"mean": 1.415, "standard_error": 0.028, "cells": 4}, "mean_coordination": {"mean": 2.4, "standard_error": 0.006, "cells": 6}, "mean_bond_length_angstrom": {"mean": 2.431, "standard_error": 0.003, "cells": 6}, "formation_energy_ev_per_atom": {"mean": -0.07, "standard_error": 0.004, "cells": 6}, "reuss_lower_bound_on_youngs_modulus_gpa": 12.35, "neighbours": {"As": {"As": {"number": 0.044, "median_distance_angstrom": 2.497}, "Se": {"number": 2.856, "median_distance_angstrom": 2.43}, "Te": {"number": 0.1, "median_distance_angstrom": 2.672}}, "Ge": {"Se": {"number": 3.931, "median_distance_angstrom": 2.379}, "Te": {"number": 0.069, "median_distance_angstrom": 2.606}}, "Se": {"As": {"number": 0.68, "median_distance_angstrom": 2.43}, "Ge": {"number": 0.749, "median_distance_angstrom": 2.379}, "Se": {"number": 0.307, "median_distance_angstrom": 2.357}, "Te": {"number": 0.259, "median_distance_angstrom": 2.566}}, "Te": {"As": {"number": 0.15, "median_distance_angstrom": 2.672}, "Ge": {"number": 0.083, "median_distance_angstrom": 2.606}, "Se": {"number": 1.633, "median_distance_angstrom": 2.566}, "Te": {"number": 0.267, "median_distance_angstrom": 2.768}}}, "spectrum": {"note": "Near and below the gap it includes the defect states that so fast a quench leaves.", "photon_energy_ev": [0.4, 0.9, 1.4, 1.9, 2.4, 2.9, 3.4, 3.9, 4.4], "epsilon_2": [0.0, 0.0, 0.14, 1.533, 4.396, 6.473, 7.923, 8.307, 8.017]}, "notes_on_the_results": {"remarks": ["Cell 4 gave no elastic constants. They came out unstable, which this method's noise can cause.", "HSE06's highest filled and lowest empty levels at Γ, which may be a defect's, lie 1.13, 1.51, 1.55, 1.82 eV apart in the cells. It puts the six levels on each side of the gap 0.53 eV further apart, on average, than r²SCAN does.", "The cells' own indices are 2.722, 2.792, 2.816, 2.694, and those cells' mean density is 4.400 g/cm³."]}, "run_times": ["melt and quench on a learned NEP in LAMMPS, and an anneal on PET-MAD-S 1.6, 6 runs (98 to 102 atoms): 1,220 to 1,676 s each on 4 vCPUs (AMD EPYC).", "r²SCAN+rVV10 relaxation in VASP, 6 runs (98 to 102 atoms): 552 to 2,520 s each on 16 vCPUs (AMD EPYC, Intel Xeon).", "r²SCAN response to a field in VASP, 4 runs (98 to 102 atoms): 1,266 to 3,234 s each on 16 vCPUs (AMD EPYC, Intel Xeon).", "r²SCAN+rVV10 force constants in VASP, 4 runs (98 to 102 atoms): 835 to 1,056 s each on 16 vCPUs (AMD EPYC, Intel Xeon).", "r²SCAN+rVV10 elastic constants in VASP, 5 runs (98 to 102 atoms): 863 to 1,259 s each on 16 vCPUs (AMD EPYC).", "HSE06 levels in VASP, 4 runs (98 to 102 atoms): 194 to 260 s each on 16 vCPUs (AMD EPYC, Intel Xeon).", "r²SCAN optical spectrum in VASP, 4 runs (98 to 102 atoms): 419 to 926 s each on 16 vCPUs (AMD EPYC, Intel Xeon).", "r²SCAN+rVV10 elastic constants in VASP, with no result: 1,265 s on 16 vCPUs (AMD EPYC)."]}